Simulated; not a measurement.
{"formula": "RbCl", "space_group": "Fm-3m", "property": "the elastic constants, and the bulk, shear and Young's moduli", "method": {"name": "small strains, starting from the crystal as relaxed in revPBE", "program": "our DFT code", "run_in": "revPBE", "as_run": ["Our DFT code strained the relaxed crystal, in revPBE."], "in_general": "The cell is strained slightly along each independent direction, its atoms are relaxed, and the elastic constants are read from the stresses, in the ground state's own method and magnetic order. The moduli are Hill's means for a dense polycrystal at 0 K. They say how a perfect crystal gives at first, and nothing of when it yields or breaks. Our DFT code, VASP or ABINIT gives the forces and stresses, and our own scripts fit the constants to them. Outside our DFT code they also relax the atoms, and they correct VASP's stress for its cutoff."}, "notes": ["Our DFT code strained the relaxed crystal, in revPBE."], "values": {"bulk_modulus_in_GPa": 11, "shear_modulus_in_GPa": 7, "Young's_modulus_in_GPa": 16}, "structure": {"cell": {"a": 6.881}, "sites": [["Rb", "4a", 0, 0, 0], ["Cl", "4b", 0.5, 0.5, 0.5]], "relaxed_in": "revPBE", "starting_structure": "a measured one from the Crystallography Open Database"}, "notes_on_the_results": {"notes": ["Elastic constants in GPa (atoms relaxed under strains of about 1%): C₁₁ = 22.9, C₁₂ = 5.1, C₄₄ = 5.3.", "A polycrystal, by Hill's mean: bulk modulus 11.0 GPa, shear modulus 6.5 GPa, Young's modulus 16.3 GPa, Poisson's ratio 0.25."]}, "run_times": {"this_calculation": ["Our DFT code, revPBE relaxation in a fixed cell for the elastic constants, 2 runs (2 atoms, 6×6×6 k-mesh, 1 step): 1 s each on 4 vCPUs (Intel Xeon)."]}}